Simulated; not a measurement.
{"series": "Hf0.5Zr0.5O2 with 2 X on cation sites and 2 Ta on cation sites, in a cell of 32 formula units, as a (001) film at +2% strain", "what_changes": "the element X", "about": "These values are gathered from the members' own records, and the series may have further members that aren't given here. A pair of members is compared in the methods that have both. The methods disagree on it if two put it in opposite orders, each by more than any stated margin, and it's otherwise too close to tell if one is within that margin. Signs are counted likewise. A percentage is null where the mean size is within the margin. Agreement between methods doesn't show that they're right.", "quantities": [{"quantity": "the monoclinic (P2₁/c) phase's energy over that of the polar phase in the film's named orientation, in meV per formula unit", "methods_and_checks": ["DFT, from structures that the learned potential PET-MAD proposed. Each semilocal functional has its own relaxations, and any other method is a single point on those of r²SCAN+rVV10. A film is a bulk cell, strained from its own composition's stress-free polar phase. This phase takes its lowest orientation on that plane in r²SCAN+rVV10, while the polar one that it's set against isn't turned. The other methods mostly keep that orientation, which needn't be their lowest. The nearest checks against measurements follow, for r²SCAN+rVV10. The tetragonal phase's energy over the monoclinic's at 0 K, against the heats of that change in hot HfO2 and ZrO2: 28% too high on 2 values (mark 30%); the change is 98% off. This missed our marks. Whether the dopants with which one lab found a high remanent polarisation (Y, La, Sr, Ba, Nd, Sm and Er) favour polar over monoclinic HfO2, at 6.25%, more than those with a low one (Al, Ga, In, Mg, Co and Ni): 42 of 42 pairs go the right way. This met our marks. The order within either group wasn't tested. Which way HfO2's phases move with more Y, Sr, Ba, Mg or Ce, against experiment: 5 of 6 go the right way. This met our marks. The wrong one is Mg's."], "members": [{"member": "Y", "r²SCAN+rVV10": -63.8, "r²SCAN": -80.2, "PBEsol": -81.1, "LDA": -70.1, "HSE06": -90.6}, {"member": "La", "r²SCAN+rVV10": -51.7, "r²SCAN": -67.4, "PBEsol": -68.5, "LDA": -56.6, "HSE06": -78.7}, {"member": "Al", "note": "No value, as the polar phase distorted past our own limits for counting it as that phase, or changed its variant."}], "agreement": {"margin": 2.0, "all methods": {"on_each_member's_sign": {"agree": 2, "disagree": 0}, "on_each_pair's_order": {"agree": 1, "disagree": 0}}, "r²SCAN against r²SCAN+rVV10": {"on_each_member's_sign": {"agree": 2, "disagree": 0}, "on_each_pair's_order": {"agree": 1, "disagree": 0}, "mean_difference": -16.1, "mean_absolute_difference_as_percent_of_the_mean_size": 27.8, "mean_absolute_difference_in_changes_between_members_as_percent_of_their_mean_size": 5.8}, "PBEsol against r²SCAN+rVV10": {"on_each_member's_sign": {"agree": 2, "disagree": 0}, "on_each_pair's_order": {"agree": 1, "disagree": 0}, "mean_difference": -17.0, "mean_absolute_difference_as_percent_of_the_mean_size": 29.5, "mean_absolute_difference_in_changes_between_members_as_percent_of_their_mean_size": 4.1}, "LDA against r²SCAN+rVV10": {"on_each_member's_sign": {"agree": 2, "disagree": 0}, "on_each_pair's_order": {"agree": 1, "disagree": 0}, "mean_difference": -5.6, "mean_absolute_difference_as_percent_of_the_mean_size": 9.7, "mean_absolute_difference_in_changes_between_members_as_percent_of_their_mean_size": 11.6}, "HSE06 against r²SCAN+rVV10": {"on_each_member's_sign": {"agree": 2, "disagree": 0}, "on_each_pair's_order": {"agree": 1, "disagree": 0}, "mean_difference": -26.9, "mean_absolute_difference_as_percent_of_the_mean_size": 46.6, "mean_absolute_difference_in_changes_between_members_as_percent_of_their_mean_size": 1.7}}}, {"quantity": "the best-oriented polar phase's energy over that of the polar phase in the film's named orientation, in meV per formula unit", "methods_and_checks": ["DFT, from structures that the learned potential PET-MAD proposed. Each semilocal functional has its own relaxations, and any other method is a single point on those of r²SCAN+rVV10. A film is a bulk cell, strained from its own composition's stress-free polar phase. This phase takes its lowest orientation on that plane in r²SCAN+rVV10, while the polar one that it's set against isn't turned. The other methods mostly keep that orientation, which needn't be their lowest. The nearest checks against measurements follow, for r²SCAN+rVV10. The tetragonal phase's energy over the monoclinic's at 0 K, against the heats of that change in hot HfO2 and ZrO2: 28% too high on 2 values (mark 30%); the change is 98% off. This missed our marks. Whether the dopants with which one lab found a high remanent polarisation (Y, La, Sr, Ba, Nd, Sm and Er) favour polar over monoclinic HfO2, at 6.25%, more than those with a low one (Al, Ga, In, Mg, Co and Ni): 42 of 42 pairs go the right way. This met our marks. The order within either group wasn't tested. Which way HfO2's phases move with more Y, Sr, Ba, Mg or Ce, against experiment: 5 of 6 go the right way. This met our marks. The wrong one is Mg's."], "members": [{"member": "Y", "r²SCAN+rVV10": -11.7, "r²SCAN": -11.7, "PBEsol": -10.7, "LDA": -10.2, "HSE06": -11.2}, {"member": "La", "r²SCAN+rVV10": -10.6, "r²SCAN": -10.5, "PBEsol": -9.8, "LDA": -9.4, "HSE06": -10.4}, {"member": "Al", "note": "No value, as the polar phase distorted past our own limits for counting it as that phase, or changed its variant."}], "agreement": {"margin": 2.0, "all methods": {"on_each_member's_sign": {"agree": 2, "disagree": 0}, "on_each_pair's_order": {"agree": 0, "disagree": 0, "too_close_to_tell": 1}}, "r²SCAN against r²SCAN+rVV10": {"on_each_member's_sign": {"agree": 2, "disagree": 0}, "on_each_pair's_order": {"agree": 0, "disagree": 0, "too_close_to_tell": 1}, "mean_difference": 0.05, "mean_absolute_difference_as_percent_of_the_mean_size": 0.4, "mean_absolute_difference_in_changes_between_members_as_percent_of_their_mean_size": null}, "PBEsol against r²SCAN+rVV10": {"on_each_member's_sign": {"agree": 2, "disagree": 0}, "on_each_pair's_order": {"agree": 0, "disagree": 0, "too_close_to_tell": 1}, "mean_difference": 0.9, "mean_absolute_difference_as_percent_of_the_mean_size": 8.1, "mean_absolute_difference_in_changes_between_members_as_percent_of_their_mean_size": null}, "LDA against r²SCAN+rVV10": {"on_each_member's_sign": {"agree": 2, "disagree": 0}, "on_each_pair's_order": {"agree": 0, "disagree": 0, "too_close_to_tell": 1}, "mean_difference": 1.35, "mean_absolute_difference_as_percent_of_the_mean_size": 12.1, "mean_absolute_difference_in_changes_between_members_as_percent_of_their_mean_size": null}, "HSE06 against r²SCAN+rVV10": {"on_each_member's_sign": {"agree": 2, "disagree": 0}, "on_each_pair's_order": {"agree": 0, "disagree": 0, "too_close_to_tell": 1}, "mean_difference": 0.35, "mean_absolute_difference_as_percent_of_the_mean_size": 3.1, "mean_absolute_difference_in_changes_between_members_as_percent_of_their_mean_size": null}}}, {"quantity": "the polar phase's gap, in eV", "methods_and_checks": ["DFT, from structures that the learned potential PET-MAD proposed. Each semilocal functional has its own relaxations, and any other method is a single point on those of r²SCAN+rVV10. A film is a bulk cell, strained from its own composition's stress-free polar phase. The gap counts a defect's level. The nearest checks against measurements follow. The HSE06 gap, against a film of Hf0.5Zr0.5O2: 6% too high on 1 value (mark 10%). This met our marks."], "members": [{"member": "Y", "r²SCAN+rVV10": 4.18, "r²SCAN": 4.23, "PBEsol": 3.69, "LDA": 3.67, "HSE06": 5.32}, {"member": "La", "r²SCAN+rVV10": 4.16, "r²SCAN": 4.21, "PBEsol": 3.66, "LDA": 3.62, "HSE06": 5.29}, {"member": "Al", "note": "No value, as the polar phase distorted past our own limits for counting it as that phase, or changed its variant."}], "agreement": {"margin": 0.03, "all methods": {"on_each_member's_sign": {"agree": 2, "disagree": 0}, "on_each_pair's_order": {"agree": 0, "disagree": 0, "too_close_to_tell": 1}}, "r²SCAN against r²SCAN+rVV10": {"on_each_member's_sign": {"agree": 2, "disagree": 0}, "on_each_pair's_order": {"agree": 0, "disagree": 0, "too_close_to_tell": 1}, "mean_difference": 0.05, "mean_absolute_difference_as_percent_of_the_mean_size": 1.2, "mean_absolute_difference_in_changes_between_members_as_percent_of_their_mean_size": null}, "PBEsol against r²SCAN+rVV10": {"on_each_member's_sign": {"agree": 2, "disagree": 0}, "on_each_pair's_order": {"agree": 0, "disagree": 0, "too_close_to_tell": 1}, "mean_difference": -0.495, "mean_absolute_difference_as_percent_of_the_mean_size": 11.9, "mean_absolute_difference_in_changes_between_members_as_percent_of_their_mean_size": null}, "LDA against r²SCAN+rVV10": {"on_each_member's_sign": {"agree": 2, "disagree": 0}, "on_each_pair's_order": {"agree": 0, "disagree": 0, "too_close_to_tell": 1}, "mean_difference": -0.525, "mean_absolute_difference_as_percent_of_the_mean_size": 12.6, "mean_absolute_difference_in_changes_between_members_as_percent_of_their_mean_size": null}, "HSE06 against r²SCAN+rVV10": {"on_each_member's_sign": {"agree": 2, "disagree": 0}, "on_each_pair's_order": {"agree": 0, "disagree": 0, "too_close_to_tell": 1}, "mean_difference": 1.14, "mean_absolute_difference_as_percent_of_the_mean_size": 27.2, "mean_absolute_difference_in_changes_between_members_as_percent_of_their_mean_size": null}}}, {"quantity": "the barrier to uniform reversal across the cation planes, in meV per formula unit", "methods_and_checks": ["DFT, from structures that the learned potential PET-MAD proposed. Each semilocal functional has its own relaxations, and any other method is a single point on those of r²SCAN+rVV10. A film is a bulk cell, strained from its own composition's stress-free polar phase. A barrier is its top over the starting state, so it leaves out the larger climb from any lower structure on the way. Barriers have no measured values. The nearest checks against measurements follow, for r²SCAN+rVV10. The steepest slope of a uniform reversal's energy against its polarisation, on the route where it's least, against the coercive fields along c of (111) HfO2 films with Ce, Y or Zr: 7.7 times as large on 5 values (mark 50%). This missed our marks. Films switch by nuclei and moving walls."], "members": [{"member": "Y", "r²SCAN+rVV10": 152.5, "r²SCAN": 172.7, "PBEsol": 154.6, "LDA": 141.9, "HSE06": 192.1}, {"member": "La", "r²SCAN+rVV10": 151.9, "r²SCAN": 172.8, "PBEsol": 153.2, "LDA": 140.7, "HSE06": 191.5}, {"member": "Al", "note": "No value, as the polar phase distorted past our own limits for counting it as that phase, or changed its variant."}], "agreement": {"margin": 2.0, "all methods": {"on_each_member's_sign": {"agree": 2, "disagree": 0}, "on_each_pair's_order": {"agree": 0, "disagree": 0, "too_close_to_tell": 1}}, "r²SCAN against r²SCAN+rVV10": {"on_each_member's_sign": {"agree": 2, "disagree": 0}, "on_each_pair's_order": {"agree": 0, "disagree": 0, "too_close_to_tell": 1}, "mean_difference": 20.5, "mean_absolute_difference_as_percent_of_the_mean_size": 13.5, "mean_absolute_difference_in_changes_between_members_as_percent_of_their_mean_size": null}, "PBEsol against r²SCAN+rVV10": {"on_each_member's_sign": {"agree": 2, "disagree": 0}, "on_each_pair's_order": {"agree": 0, "disagree": 0, "too_close_to_tell": 1}, "mean_difference": 1.7, "mean_absolute_difference_as_percent_of_the_mean_size": 1.1, "mean_absolute_difference_in_changes_between_members_as_percent_of_their_mean_size": null}, "LDA against r²SCAN+rVV10": {"on_each_member's_sign": {"agree": 2, "disagree": 0}, "on_each_pair's_order": {"agree": 0, "disagree": 0, "too_close_to_tell": 1}, "mean_difference": -10.9, "mean_absolute_difference_as_percent_of_the_mean_size": 7.2, "mean_absolute_difference_in_changes_between_members_as_percent_of_their_mean_size": null}, "HSE06 against r²SCAN+rVV10": {"on_each_member's_sign": {"agree": 2, "disagree": 0}, "on_each_pair's_order": {"agree": 0, "disagree": 0, "too_close_to_tell": 1}, "mean_difference": 39.6, "mean_absolute_difference_as_percent_of_the_mean_size": 26.0, "mean_absolute_difference_in_changes_between_members_as_percent_of_their_mean_size": null}}}, {"quantity": "the barrier on the lowest free path found, in meV per formula unit", "methods_and_checks": ["DFT, from structures that the learned potential PET-MAD proposed. Each semilocal functional has its own relaxations, and any other method is a single point on those of r²SCAN+rVV10. A film is a bulk cell, strained from its own composition's stress-free polar phase. A barrier is its top over the starting state, so it leaves out the larger climb from any lower structure on the way. On a free path the rows of atoms needn't reverse in step, so its barrier depends on the cell's size. The main method is r²SCAN+rVV10. The other methods have only the saddle that is highest in the main one. Barriers have no measured values. The nearest checks against measurements follow, for r²SCAN+rVV10. The steepest slope of a uniform reversal's energy against its polarisation, on the route where it's least, against the coercive fields along c of (111) HfO2 films with Ce, Y or Zr: 7.7 times as large on 5 values (mark 50%). This missed our marks. Films switch by nuclei and moving walls."], "members": [{"member": "Y", "note": "Its rows are in step at its top. Its own record lists a doubt. In PET-MAD the free path passes through a structure 64 meV per formula unit below both polar states. The barrier that is given counts from the start, and the climb out of that structure is larger. On the free path HSE06 has only a point at the r²SCAN+rVV10 top, and is much lower there. Its own top may lie elsewhere on that path and be higher.", "r²SCAN+rVV10": 10.7, "r²SCAN": 3.2, "PBEsol": 9.9, "LDA": 20.4, "HSE06": 1.0}, {"member": "La", "note": "Its rows are in step at its top. Its own record lists a doubt. In PET-MAD the free path passes through a structure 53 meV per formula unit below both polar states. The barrier that is given counts from the start, and the climb out of that structure is larger. The structure found as the free path's top lies no higher than an end of its path in HSE06 (-1.7 meV per formula unit), so it's no top there, and isn't given as a barrier.", "r²SCAN+rVV10": 8.5, "r²SCAN": 1.0, "PBEsol": 8.1, "LDA": 19.2}, {"member": "Al", "note": "No value, as the polar phase distorted past our own limits for counting it as that phase, or changed its variant."}], "agreement": {"margin": 2.0, "all methods": {"on_each_member's_sign": {"agree": 0, "disagree": 0, "too_close_to_tell": 2}, "on_each_pair's_order": {"agree": 0, "disagree": 0, "too_close_to_tell": 1}}, "r²SCAN against r²SCAN+rVV10": {"on_each_member's_sign": {"agree": 1, "disagree": 0, "too_close_to_tell": 1}, "on_each_pair's_order": {"agree": 1, "disagree": 0}, "mean_difference": -7.5, "mean_absolute_difference_as_percent_of_the_mean_size": 78.1, "mean_absolute_difference_in_changes_between_members_as_percent_of_their_mean_size": 0.0}, "PBEsol against r²SCAN+rVV10": {"on_each_member's_sign": {"agree": 2, "disagree": 0}, "on_each_pair's_order": {"agree": 0, "disagree": 0, "too_close_to_tell": 1}, "mean_difference": -0.6, "mean_absolute_difference_as_percent_of_the_mean_size": 6.2, "mean_absolute_difference_in_changes_between_members_as_percent_of_their_mean_size": 18.2}, "LDA against r²SCAN+rVV10": {"on_each_member's_sign": {"agree": 2, "disagree": 0}, "on_each_pair's_order": {"agree": 0, "disagree": 0, "too_close_to_tell": 1}, "mean_difference": 10.2, "mean_absolute_difference_as_percent_of_the_mean_size": 106.2, "mean_absolute_difference_in_changes_between_members_as_percent_of_their_mean_size": 45.5}}}, {"quantity": "the polarisation that reverses by the tetragonal structure, in μC/cm²", "methods_and_checks": ["DFT, from structures that the learned potential PET-MAD proposed. Each semilocal functional has its own relaxations, and any other method is a single point on those of r²SCAN+rVV10. A film is a bulk cell, strained from its own composition's stress-free polar phase. The nearest checks against measurements follow, for r²SCAN+rVV10. The polarisation by the tetragonal route, against spontaneous ones inferred from Y-doped HfO2 films: 12% off on 3 values (mark 20%). This met our marks. That polarisation, against √3 times the remanent one of (111) HfO2 films with Ce, Y or Zr: 2.1 times as large on 5 values (mark 20%); the changes are 46% off; 2 of 2 go the right way. This missed our marks. A remanent value counts only the part of a film that is polar and switches."], "members": [{"member": "Y", "r²SCAN+rVV10": 44.7, "r²SCAN": 41.2, "PBEsol": 45.7, "LDA": 49.6}, {"member": "La", "r²SCAN+rVV10": 42.3, "r²SCAN": 37.4, "PBEsol": 43.2, "LDA": 47.4}, {"member": "Al", "note": "No value, as the polar phase distorted past our own limits for counting it as that phase, or changed its variant."}], "agreement": {"margin": 0.3, "all methods": {"on_each_member's_sign": {"agree": 2, "disagree": 0}, "on_each_pair's_order": {"agree": 1, "disagree": 0}}, "r²SCAN against r²SCAN+rVV10": {"on_each_member's_sign": {"agree": 2, "disagree": 0}, "on_each_pair's_order": {"agree": 1, "disagree": 0}, "mean_difference": -4.2, "mean_absolute_difference_as_percent_of_the_mean_size": 9.7, "mean_absolute_difference_in_changes_between_members_as_percent_of_their_mean_size": 58.3}, "PBEsol against r²SCAN+rVV10": {"on_each_member's_sign": {"agree": 2, "disagree": 0}, "on_each_pair's_order": {"agree": 1, "disagree": 0}, "mean_difference": 0.95, "mean_absolute_difference_as_percent_of_the_mean_size": 2.2, "mean_absolute_difference_in_changes_between_members_as_percent_of_their_mean_size": 4.2}, "LDA against r²SCAN+rVV10": {"on_each_member's_sign": {"agree": 2, "disagree": 0}, "on_each_pair's_order": {"agree": 1, "disagree": 0}, "mean_difference": 5.0, "mean_absolute_difference_as_percent_of_the_mean_size": 11.5, "mean_absolute_difference_in_changes_between_members_as_percent_of_their_mean_size": 8.3}}}, {"quantity": "the polarisation that reverses across the cation planes, in μC/cm²", "methods_and_checks": ["DFT, from structures that the learned potential PET-MAD proposed. Each semilocal functional has its own relaxations, and any other method is a single point on those of r²SCAN+rVV10. A film is a bulk cell, strained from its own composition's stress-free polar phase. The nearest checks against measurements follow, for r²SCAN+rVV10. The polarisation by the tetragonal route, against spontaneous ones inferred from Y-doped HfO2 films: 12% off on 3 values (mark 20%). This met our marks. That polarisation, against √3 times the remanent one of (111) HfO2 films with Ce, Y or Zr: 2.1 times as large on 5 values (mark 20%); the changes are 46% off; 2 of 2 go the right way. This missed our marks. A remanent value counts only the part of a film that is polar and switches."], "members": [{"member": "Y", "r²SCAN+rVV10": 70.9, "r²SCAN": 73.7, "PBEsol": 70.4, "LDA": 68.4}, {"member": "La", "r²SCAN+rVV10": 72.3, "r²SCAN": 76.4, "PBEsol": 71.9, "LDA": 69.6}, {"member": "Al", "note": "No value, as the polar phase distorted past our own limits for counting it as that phase, or changed its variant."}], "agreement": {"margin": 0.3, "all methods": {"on_each_member's_sign": {"agree": 2, "disagree": 0}, "on_each_pair's_order": {"agree": 1, "disagree": 0}}, "r²SCAN against r²SCAN+rVV10": {"on_each_member's_sign": {"agree": 2, "disagree": 0}, "on_each_pair's_order": {"agree": 1, "disagree": 0}, "mean_difference": 3.45, "mean_absolute_difference_as_percent_of_the_mean_size": 4.8, "mean_absolute_difference_in_changes_between_members_as_percent_of_their_mean_size": 92.9}, "PBEsol against r²SCAN+rVV10": {"on_each_member's_sign": {"agree": 2, "disagree": 0}, "on_each_pair's_order": {"agree": 1, "disagree": 0}, "mean_difference": -0.45, "mean_absolute_difference_as_percent_of_the_mean_size": 0.6, "mean_absolute_difference_in_changes_between_members_as_percent_of_their_mean_size": 7.1}, "LDA against r²SCAN+rVV10": {"on_each_member's_sign": {"agree": 2, "disagree": 0}, "on_each_pair's_order": {"agree": 1, "disagree": 0}, "mean_difference": -2.6, "mean_absolute_difference_as_percent_of_the_mean_size": 3.6, "mean_absolute_difference_in_changes_between_members_as_percent_of_their_mean_size": 14.3}}}]}